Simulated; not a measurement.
{"formula": "Rb8I4Br3Cl", "space_group": "R-3m", "property": "refractive index and optical absorption", "method": {"name": "r²SCAN with spin–orbit coupling, by independent particles, with the shift that would give HSE06's gap without the coupling, and without excitons, local fields or phonons", "program": "dft", "known_error": "In our tests it missed 15 measured gaps of compounds of Tl, Pb or Bi by 0.4 eV on average, mostly too low, and eight refractive indices were 4% too high."}, "notes": ["Each transition is smeared by 0.1 eV, which limits how well an onset is placed.", "The onsets rest on HSE06's gap, which is too narrow in such halides, and leave out excitons, which lower a real edge and so take back part of that error. In our tests on five, that gap lay from 1.5 eV under the measured edge of absorption to 0.3 above it.", "The remaining notes are on the crystal's structure and ground state.", "The gap of a halide in r²SCAN+rVV10 is typically 25 to 35% too narrow, by our tests.", "With spin–orbit coupling a gap in r²SCAN+rVV10 is usually too narrow, so it needn't be nearer the real one than the gap without."], "structure": {"cell": {"a": 9.938, "c": 24.418}, "sites": [["Rb", "6c", 0, 0, 0.2439], ["Rb", "18h", 0.1639, 0.8361, 0.5761], ["I", "3a", 0, 0, 0], ["I", "9e", 0.5, 0, 0], ["Br", "9d", 0.5, 0, 0.5], ["Cl", "3b", 0, 0, 0.5]], "relaxed_in": "r²SCAN+rVV10", "starting_structure": "a calculated one from the Alexandria database"}, "values": {"refractive_index_at_long_wavelengths": 1.65, "electronic_permittivity": 2.73, "refractive_index_at_589_nm": 1.68, "refractive_index_at_589_nm_by_polarisation": {"across c": 1.68, "along c": 1.69}, "birefringence_at_long_wavelengths": 0.004, "birefringence_at_589_nm": 0.005, "abbe_number": 31, "onset_of_direct_absorption_at_1_per_μm_eV": 4.74, "onset_above_band_gap_eV": 0.18, "onset_of_direct_absorption_at_10_per_μm_eV": 5.82, "direct_absorption_at_589_nm_per_μm": 0, "efficiency_of_an_ideal_solar_cell_0.5_μm_thick_by_direct_absorption_percent": 0.0}, "ground_state": {"method": "r²SCAN+rVV10", "program": "dft", "energy_above_hull_meV_per_atom": 10, "magnetic_order": "none"}, "notes_on_the_results": {"notes": ["Every transition is moved up by 0.44 eV, which without the coupling would make the least direct gap 4.86 eV, as in HSE06. The coupling narrows r²SCAN's least direct gap by 0.30 eV, to 4.12 eV, which the shift makes 4.56 eV. It narrows r²SCAN's band gap by 0.30 eV, and the same change turns the 4.86 eV in HSE06 into 4.56 eV. The calculated cell is nearly 4 copies of a smaller one, whose bands it folds together, so the least direct gap here may be an indirect gap of that smaller cell.", "Some polarisation reaches 1 per μm at 4.66 eV, and at 4.81 eV all of them do, a spread of 0.15 eV. By axis, it is first reached at 4.66 eV across c and 4.81 eV along c.", "Up to 12 eV, the mean ε₂, smoothed by 0.1 eV, has peaks of 3.3 at 7.1 eV and 3.9 at 8.9 eV.", "Without the coupling, by the same functional and shift, absorption would reach 1 per μm at 4.93 eV, which is 0.07 eV above its band gap of 4.86 eV; the spread between polarisations would be 0.25 eV; the index at 589 nm would be 1.68; the Abbe number would be 31.4; a film's efficiency would be 0.0%."]}, "run_times": {"this_property": ["r²SCAN single point, 2 runs (16 atoms): 12 s (16 k-points) and 27 s (4×4×4 k-mesh) on 4 vCPUs (Intel Xeon).", "r²SCAN single point with band energies (16 atoms, 16 k-points, bands at 26 k-points): 6 s on 16 vCPUs (AMD EPYC).", "r²SCAN single point with band energies (16 atoms, 16 k-points, bands at 3 k-points): 13 s on 4 vCPUs (Intel Xeon).", "HSE06 single point (16 atoms, 2×2×2 k-mesh): 7 s on 16 vCPUs (AMD EPYC).", "r²SCAN+SOC single point with band energies (16 atoms, 16 k-points, with a search for the band edges over many further k-points): 22 s on 16 vCPUs (Intel Xeon).", "r²SCAN+SOC single point with independent-particle optics (16 atoms, 3×3×3 k-mesh, 9×9×9 k-mesh for the optics, 398 bands): 4.5 min on 16 vCPUs (AMD EPYC).", "r²SCAN single point with independent-particle optics (16 atoms, 3×3×3 k-mesh, 9×9×9 k-mesh for the optics, 199 bands): 34 s on 16 vCPUs (AMD EPYC).", "r²SCAN single point with independent-particle optics (16 atoms, 3×3×3 k-mesh, 199 bands, k·p interpolation between the k-points): 2.0 min on 4 vCPUs (Intel Xeon).", "Together these used 1.7 vCPU-hours."]}}